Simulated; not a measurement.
{"formula": "ZnSnN2", "space_group": "I-42d", "property": "band gap", "method": {"name": "HSE06, without phonons or spin–orbit coupling, but for the values that name the coupling", "program": "dft", "known_error": "In our tests on 150 semiconductors to which it gave 1 to 4 eV, HSE06 missed the measured gap by 0.3 eV on average, and was up to about 1 eV too narrow in ionic ones."}, "notes": ["The change that spin–orbit coupling makes to the gap is from HSE06 made self-consistent with it."], "values": {"band_gap_eV": 1.18, "gap_type": "direct", "valence_top_at": "Γ", "conduction_bottom_at": "Γ", "least_direct_gap_eV": 1.18, "band_gap_with_spin_orbit_eV": 1.18, "least_direct_gap_with_spin_orbit_eV": 1.18}, "structure": {"cell": {"a": 4.746, "c": 9.574}, "sites": [["Zn", "4a", 0, 0, 0], ["Sn", "4b", 0, 0, 0.5], ["N", "8d", 0.2469, 0.25, 0.125]], "relaxed_in": "r²SCAN", "starting_structure": "a calculated one from the Open Quantum Materials Database"}, "ground_state": {"method": "r²SCAN", "program": "dft", "energy_above_hull_meV_per_atom": 8, "band_gap_eV": 0.39, "band_gap_with_spin_orbit_eV": 0.38, "magnetic_order": "none"}, "notes_on_the_results": {"notes": ["The remaining notes are on the crystal's structure and ground state.", "The crystal lies 8 meV per atom above another structure of this formula, one from the Materials Project in space group Pna2_1."]}, "run_times": {"this_property": ["HSE06 single point, 2 runs (8 atoms): 5 s (32 k-points) and 4.7 min (147 k-points) on 16 vCPUs (AMD EPYC).", "HSE06+SOC single point (8 atoms, 32 k-points): 26 s on 16 vCPUs (AMD EPYC).", "Together these used 83 vCPU-minutes."]}}